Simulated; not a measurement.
{"formula": "V2(SO4)3", "space_group": "C2/c", "property": "refractive index and optical absorption", "method": {"name": "r²SCAN+U by independent particles, moved to HSE06's gap, without excitons, local fields, phonons or spin–orbit coupling", "program": "dft", "known_error": "We have no test on magnets, and in our tests on 54 other crystals with direct gaps over 1.2 eV, it missed the refractive index measured below the gap by 3% on average."}, "notes": ["The onsets share the error of HSE06's gap. In our tests on seven magnetic oxides of Ti or V, HSE06's gap was 0.9 to 2.2 eV wider than the measured one.", "Coordinates of k are in the reciprocal axes of the conventional cell.", "The remaining notes are on the crystal's structure and ground state.", "In our tests on oxides, the gap in r²SCAN with a U missed measured ones by 0.5 eV on average, and was about as often too wide as too narrow.", "r²SCAN+U can choose the wrong magnetic order, or give one to a crystal that really has none."], "caution": "Some of these results are doubtful; see the notes after them.", "values": {"refractive_index_at_long_wavelengths": 1.78, "electronic_permittivity": 3.17, "refractive_index_at_589_nm": 1.82, "refractive_index_at_589_nm_by_polarisation": {"at 41° from a": 1.77, "at 18° from c": 1.84, "along b": 1.86}, "birefringence_at_long_wavelengths": 0.071, "birefringence_at_589_nm": 0.086, "abbe_number": 21, "onset_of_direct_absorption_at_1_per_μm_eV": 3.11, "onset_above_band_gap_eV": 0.16, "onset_of_direct_absorption_at_10_per_μm_eV": 4.45, "direct_absorption_at_589_nm_per_μm": 0, "efficiency_of_an_ideal_solar_cell_0.5_μm_thick_by_direct_absorption_percent": 3.3}, "structure": {"cell": {"a": 12.728, "b": 7.934, "c": 8.643, "beta": 113.5}, "sites": [["V", "8f", 0.127, 0.2421, 0.0194], ["S", "4e", 0, 0.4408, 0.25], ["S", "8f", 0.1438, 0.135, 0.6644], ["O", "8f", 0.0198, 0.125, 0.6181], ["O", "8f", 0.0681, 0.3335, 0.1861], ["O", "8f", 0.0789, 0.4527, 0.8866], ["O", "8f", 0.1858, 0.0367, 0.1485], ["O", "8f", 0.1787, 0.2616, 0.5795], ["O", "8f", 0.2, 0.1682, 0.8584]], "relaxed_in": "r²SCAN+U (U = 1 eV on V)", "starting_structure": "a calculated one from the Alexandria database"}, "ground_state": {"method": "r²SCAN+U", "program": "dft", "energy_above_hull_meV_per_atom": 59, "magnetic_order": "ferromagnetic"}, "notes_on_the_results": {"notes": ["Every transition is moved up by 1.67 eV, which makes the least direct gap 2.95 eV, as in HSE06. That is also its band gap.", "The transition across r²SCAN+U's least direct gap, at the zone-boundary point k = (1, 0, 0), is forbidden or nearly so: its Kane energy 2|p|²/m is under 0.01 eV. No transition at that point up to 3.0 eV higher has a mean Kane energy of 1 eV.", "Some polarisation reaches 1 per μm at 3.09 eV, and at 3.20 eV all of them do, a spread of 0.12 eV. The first polarisation lies at 13° from c and the last along b, 90° apart.", "Up to 10 eV, the mean ε₂, smoothed by 0.1 eV, has 5 peaks, of which the lowest in energy and the most prominent are 0.60 at 3.4 eV, 1.5 at 4.8 eV, 1.3 at 6.0 eV and 1.9 at 8.2 eV.", "Sunlight (AM1.5G) offers 2.1 mA/cm² above the band gap of 2.95 eV, of which a film 500 nm thick on a mirror, with no reflection at its front, absorbs 1.4. With only the radiative loss of a perfect absorber with that gap, a film's efficiency would be 3.3%. That is as uncertain as the absorption near the edge.", "The shift exceeds the gap that it corrects, so the strength of the absorption near the edge is uncertain. Where that absorption is strong, the index is uncertain too, even at long wavelengths. In a magnet one shift for all transitions is crude, and those within an ion's own shell, which colour many such crystals, are missing.", "The remaining notes are on the crystal's structure and ground state.", "The crystal lies 59 meV per atom above another structure of this formula, one from the Materials Project in space group P2_1/c."]}, "run_times": {"this_property": ["HSE06 single point with band energies (34 atoms, 3×3×3 k-mesh, bands at 5 k-points, spin-polarised): 1.8 min on 16 vCPUs (AMD EPYC).", "r²SCAN+U single point with independent-particle optics (34 atoms, 128 k-points, 231 bands, k·p interpolation between the k-points, spin-polarised): 2.5 min on 16 vCPUs (AMD EPYC).", "r²SCAN+U single point with independent-particle optics (34 atoms, 128 k-points, 1 k-point for the optics, 63 empty bands, spin-polarised): 1.8 min on 16 vCPUs (AMD EPYC).", "Together these used 98 vCPU-minutes."]}}